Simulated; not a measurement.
{"formula": "C14H40N12O12Pt2", "space_group": "P-1", "property": "relaxed structure and formation energy", "method": {"name": "r²SCAN+rVV10", "program": "dft", "known_error": "On molecular and organic crystals with hydrogen in our tests, none with a Hubbard U, it put 14 formation energies 0.1 eV per atom below their measured enthalpies, and made volumes 5% too small, on average. Its competing phases and elements may have used any of our builds. Put on one zero, their energies agreed within 0.13 meV per atom in nine of ten, but about one magnetic run in fifty ended in another state."}, "notes": ["DFT took every step of the relaxation. No distortion of lower symmetry was looked for, except any that an order of spins or orbitals brings, so the crystal may be unstable against one.", "The values with spin–orbit coupling rest on a further run, with no atom moved. All the others leave it out.", "The hull is built from a list of measured and predicted phases of these elements, in the same method. Most of those were relaxed by a learned potential and then loosely by DFT, which in a few left the potential's cell as it was.", "In our tests the cohesive energies of 22 transition metals missed by 0.4 eV per atom on average, and a compound carries its elements' errors in proportion.", "The formation energy leaves out zero-point energy, which matters with so much hydrogen, and in our tests those of compounds rich in N–H bonds lay 0.06 to 0.19 eV per atom below their measured enthalpies.", "The cohesive energy is relative to free atoms, and not to free molecules.", "An organic compound can lie far above the hull and still keep, since its bonds change only over high barriers.", "The groups are judged by their atoms' distances, and leave out bonds to metals.", "A label such as C1 counts that element's sites, in the structure's order.", "The formation energy is relative to fcc Pt, graphite, O₂ molecules, N₂ molecules and H₂ molecules.", "Our list of phases has no other structure of this formula, so none was compared.", "In a crystal of molecules, the gap in r²SCAN+rVV10 was typically 35 to 45% narrower than by G₀W₀ in our tests.", "With spin–orbit coupling a gap in r²SCAN+rVV10 is usually too narrow, so it needn't be nearer the real one than the gap without."], "caution": "Some of these results are doubtful; see the notes after them.", "values": {"formation_energy_eV_per_atom": -0.296, "energy_above_hull_meV_per_atom": 324, "cohesive_energy_eV_per_atom": 4.11, "band_gap_eV": 3.67, "gap_is_direct": true, "least_direct_gap_eV": 3.67, "density_g_per_cm3": 2.41, "volume_Å3_per_atom": 8.26, "magnetic_order": "none", "formation_energy_with_spin_orbit_eV_per_atom": -0.295, "band_gap_with_spin_orbit_eV": 3.44, "least_direct_gap_with_spin_orbit_eV": 3.45, "covalent_groups_of_non_metals_per_formula_unit": {"C4H13N3": 2, "C6H14N2": 1, "NO3": 4}, "dimensions_of_bonding": 0, "is_polar": false, "nearest_neighbours_Å": {"N–H": 1.02, "C–H": 1.09, "O–N": 1.24, "Pt–N": 2.02}, "neighbours": {"Pt": "4 N (1 at 2.02, 2 at 2.05 and 1 at 2.06 Å) [PtN₄ square, angles 84 to 97°]", "C1, C2, C4 and C5": "2 H at 1.09 to 1.10 Å (108 to 110° apart), 1 N at 1.48 to 1.50 Å and 1 C at 1.51 to 1.52 Å (N–C–C 106 to 110°)", "C3": "1 H at 1.10 Å, 1 N at 1.48 Å and 2 C at 1.52 Å", "C6 and C7": "2 H at 1.09 to 1.10 Å (108° apart) and 2 C at 1.52 Å (C–C–C 110 to 113°)", "O1, O2, O3, O4, O5 and O6": "1 N at 1.24 to 1.28 Å", "N1, N3 and N4": "2 H at 1.02 to 1.03 Å (107 to 109° apart), 1 C at 1.48 to 1.50 Å and 1 Pt at 2.05 to 2.06 Å (C–N–Pt 107 to 118°)", "N2 and N6": "3 O at 1.24 to 1.28 Å", "N5": "1 H at 1.03 Å, 2 C at 1.48 Å (C–N–C 118°) and 1 Pt at 2.02 Å", "H1, H2, H4, H9, H10, H11, H12, H15, H16, H17, H18, H19 and H20": "1 C at 1.09 to 1.10 Å", "H3, H8, H13 and H14": "1 N at 1.03 Å, facing 1 O at 1.84 to 1.94 Å (N–H···O 146 to 164°)", "H5, H6 and H7": "1 N at 1.02 to 1.03 Å, facing 1 O at 2.06 to 2.10 Å (N–H···O 141 to 155°)"}, "lowest_mixture_of_other_formulas": [{"formula": "NH4CH2O2N", "space_group": "Ibam", "share_of_atoms": 0.688, "formation_energy_eV_per_atom": -0.731, "structure_is_from": "the Materials Project"}, {"formula": "NH3·H2O", "space_group": "Pbca", "share_of_atoms": 0.175, "formation_energy_eV_per_atom": -0.675}, {"formula": "C", "share_of_atoms": 0.113}, {"formula": "Pt", "share_of_atoms": 0.025}], "energy_above_that_mixture_meV_per_atom": 324}, "structure": {"cell": {"a": 8.239, "b": 8.635, "c": 11.265, "alpha": 72.9, "beta": 72.22, "gamma": 61.63}, "sites": [["Pt", "2i", 0.0216, 0.3628, 0.2189], ["C", "2i", 0.0616, 0.1984, 0.0178], ["C", "2i", 0.2241, 0.069, 0.084], ["C", "2i", 0.3272, 0.4869, 0.5798], ["C", "2i", 0.3752, 0.0802, 0.2445], ["C", "2i", 0.377, 0.2227, 0.2962], ["C", "2i", 0.3705, 0.6402, 0.578], ["C", "2i", 0.5081, 0.3222, 0.549], ["O", "2i", 0.0869, 0.2681, 0.6033], ["O", "2i", -0.0174, 0.0712, 0.6233], ["O", "2i", 0.1593, 0.0301, 0.7494], ["O", "2i", 0.3235, 0.6305, 0.1997], ["O", "2i", 0.3663, 0.6997, 0.9944], ["O", "2i", 0.4208, 0.3429, 0.9094], ["N", "2i", 0.0948, 0.6986, 0.8874], ["N", "2i", 0.075, 0.1212, 0.659], ["N", "2i", 0.1801, 0.3608, 0.3294], ["N", "2i", 0.2227, 0.4385, 0.7069], ["N", "2i", 0.2664, 0.1758, 0.142], ["N", "2i", 0.4204, 0.6611, 0.0951], ["H", "2i", -0.0152, 0.8699, 1.0231], ["H", "2i", 0.1003, 0.2949, 0.9419], ["H", "2i", 0.1253, 0.3288, 0.4236], ["H", "2i", 0.1845, 0.9732, 0.1598], ["H", "2i", 0.1817, 0.4822, 0.316], ["H", "2i", 0.1517, 0.7838, 0.828], ["H", "2i", 0.1984, 0.5956, 0.9312], ["H", "2i", 0.1896, 0.3409, 0.7005], ["H", "2i", 0.2365, 0.5297, 0.5118], ["H", "2i", 0.2394, 0.7599, 0.5944], ["H", "2i", 0.3024, 0.0056, 0.3157], ["H", "2i", 0.3474, -0.0028, 0.0171], ["H", "2i", 0.335, 0.2428, 0.0699], ["H", "2i", 0.313, 0.3854, 0.7688], ["H", "2i", 0.4434, 0.1635, 0.3788], ["H", "2i", 0.4115, 0.7203, 0.3766], ["H", "2i", 0.4563, 0.2897, 0.2234], ["H", "2i", 0.4735, 0.2131, 0.5521], ["H", "2i", 0.4448, 0.6014, 0.6552], ["H", "2i", 0.5194, -0.0121, 0.2097]], "relaxed_in": "r²SCAN+rVV10", "before_relaxation": {"source": "a measured one from the Crystallography Open Database", "space_group": "P-1", "cell": {"a": 8.255, "b": 8.96, "c": 11.657, "alpha": 69.3, "beta": 71.75, "gamma": 63.88}, "sites": [["Pt", "2i", 0.006, 0.3617, 0.2248], ["C", "2i", 0.0376, 0.1865, 0.0504], ["C", "2i", 0.1939, 0.0722, 0.1192], ["C", "2i", 0.3333, 0.4896, 0.587], ["C", "2i", 0.3485, 0.0992, 0.2624], ["C", "2i", 0.3545, 0.2422, 0.2992], ["C", "2i", 0.3879, 0.6337, 0.569], ["C", "2i", 0.4983, 0.3295, 0.5634], ["O", "2i", 0.0842, 0.2897, 0.5988], ["O", "2i", 0.126, 0.0384, 0.6062], ["O", "2i", 0.1741, 0.0794, 0.7544], ["O", "2i", 0.3365, 0.632, 0.1826], ["O", "2i", 0.3753, 0.7241, 0.9841], ["O", "2i", 0.4151, 0.3398, 0.9243], ["N", "2i", 0.1125, 0.7054, 0.869], ["N", "2i", 0.1311, 0.1332, 0.6531], ["N", "2i", 0.1651, 0.3721, 0.3234], ["N", "2i", 0.2269, 0.4464, 0.7158], ["N", "2i", 0.2386, 0.1823, 0.1632], ["N", "2i", 0.43, 0.6695, 0.0806], ["H", "2i", 0.0071, 0.8829, 0.97], ["H", "2i", 0.0793, 0.2591, 0.9732], ["H", "2i", 0.1172, 0.3494, 0.4055], ["H", "2i", 0.1586, 0.9872, 0.1894], ["H", "2i", 0.1688, 0.4778, 0.2994], ["H", "2i", 0.1815, 0.7646, 0.8146], ["H", "2i", 0.1852, 0.6108, 0.9161], ["H", "2i", 0.1944, 0.3602, 0.7212], ["H", "2i", 0.2542, 0.5244, 0.5272], ["H", "2i", 0.2793, 0.7353, 0.58], ["H", "2i", 0.2923, 0.0295, 0.3335], ["H", "2i", 0.2999, 0.0128, 0.0641], ["H", "2i", 0.3016, 0.2379, 0.0961], ["H", "2i", 0.3031, 0.4057, 0.7698], ["H", "2i", 0.4075, 0.1951, 0.3737], ["H", "2i", 0.4249, 0.7105, 0.3754], ["H", "2i", 0.4314, 0.2969, 0.2327], ["H", "2i", 0.4565, 0.2393, 0.5732], ["H", "2i", 0.4602, 0.605, 0.6306], ["H", "2i", 0.4717, 0.026, 0.2319]]}}, "measured": ["The calculation began from the structure of COD 4337203 (Otsubo et al., Inorganic chemistry, 2014, doi:10.1021/ic402846v)."], "notes_on_the_results": {"notes": ["The crystal's relaxation moved far from the starting structure.", "Its volume ends 7% smaller than in the measured structure from which it began. The calculation leaves out thermal and zero-point expansion.", "The strongest bonds, judged by their lengths, form separate Pt₂C₁₄N₈H₄₀ and NO₃ groups, and the shortest contact between those is O–H at 1.84 Å. Between atoms other than H it is O–N at 2.84 Å.", "Started from a learned potential's guess instead, DFT ends with 70 of the 80 atoms over 0.15 Å from the places that are given, by up to 1.43 Å for O, in a cell that is strained by up to 11%. That is 65 meV higher for all 80 atoms together, though on another k-mesh.", "No moments survive from a start with parallel spins.", "The band gap is direct, at the zone-boundary point k = (0, 0.5, 0). The valence bands are as high at Γ, to within 0.01 eV. The conduction bands are as low at the zone-boundary point k = (0, 0.5, 0.5), to within 0.01 eV. Here k is in the reciprocal axes of the conventional cell.", "Its band edges weren't searched for again with spin–orbit coupling, so its gap with that may be too wide."]}, "run_times": {"relaxation_and_ground_state": ["The learned potential PET-MAD, first guess at the structure, which DFT may not use (80 atoms): 64 s on 4 vCPUs (AMD EPYC).", "r²SCAN+rVV10 single point, 3 runs (80 atoms): from 10 s (12 k-points) to 35 s (18 k-points, spin-polarised) on 16 vCPUs (Intel Xeon), summing to 68 s.", "r²SCAN+rVV10 relaxation, 6 runs (80 atoms): from 25 s (12 k-points, 7 steps) to 1.7 min (18 k-points, 13 steps) on 16 vCPUs, summing to 5.0 min.", "r²SCAN+rVV10 single point with band energies, 2 runs (80 atoms, 18 k-points): 56 s (bands at 95 k-points) and 1.7 min (bands at 53 k-points) on 16 vCPUs (Intel Xeon).", "r²SCAN+rVV10+SOC single point with band energies (80 atoms, 12 k-points, bands at 13 k-points): 35 s on 16 vCPUs (Intel Xeon).", "Together these used 2.6 vCPU-hours."]}}